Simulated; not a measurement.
{"formula": "Pd4Bi", "space_group": "Imma", "property": "optical response and colour of a metal", "method": {"name": "r²SCAN", "program": "dft", "known_error": "In our tests on 21 metals, its reflectance near 633 nm missed the measured one by 4 percentage points in the median, but by 19 to 28 in copper, TiN and AuAl₂, and in an earlier test by 38 in VN."}, "notes": ["The spectrum is that of independent particles, without local fields or spin–orbit coupling. The free electrons' damping isn't calculated, but taken as 0.1 eV. The transitions between bands are smeared by 0.1 eV, and their lifetimes, which would smooth peaks and dips, are left out.", "A reflectance is a flat surface's at normal incidence, and the colour is that of its mirror reflection in daylight. They and ε are means over polarisations. The film is free-standing and has that mean ε, and the sunlight is AM1.5G. The sphere is far smaller than the wavelength, and a value for a range is a mean over photon energy.", "The lowest plasmon is taken as the first energy at which ε₁ rises through zero with an ε₂ under 2, or under 5 if that zero is sharp."], "values": {"unscreened_plasma_energy_of_free_electrons_eV": 2.72, "least_unscreened_plasma_energy_over_polarisations_eV": 2.5, "polarisation_of_plasmon_and_onset": "along a", "lowest_plasmon_eV": null, "interband_onset_eV": null, "reflectance_percent": {"450 nm": 57, "550 nm": 60, "633 nm": 62, "650 nm": 62}, "permittivity_at_633_nm": {"ε1": -6.7, "ε2": 24}, "interband_ε2": {"0.5 eV": 81, "0.75 eV": 62, "1 eV": 53, "1.25 eV": 40, "1.5 eV": 33, "2 eV": 23, "3 eV": 13, "5 eV": 5.9}, "plasmonic_quality_−ε1/ε2_at_633_nm": 0.28, "colour_CIELAB": {"L*": 82, "a*": 1, "b*": 3, "C*": 3}, "sunlight_absorbed_by_an_opaque_piece_percent": 37, "daylight_through_a_10_nm_film_percent": 21, "width_of_hyperbolic_range_eV": 0.0, "absorption_of_a_small_sphere_in_water_um2_per_um3": {"400 to 700 nm": 15, "700 to 1350 nm": 4.0}, "mean_interband_ε2_from_800_to_2500_nm": 52}, "structure": {"cell": {"a": 4.271, "b": 5.616, "c": 14.195}, "sites": [["Pd", "4a", 0, 0, 0], ["Pd", "4e", 0, 0.25, 0.3999], ["Pd", "8h", 0, 0.0089, 0.1936], ["Bi", "4e", 0, 0.25, 0.6095]], "relaxed_in": "r²SCAN", "starting_structure": "a calculated one from the Alexandria database"}, "ground_state": {"method": "r²SCAN", "program": "dft", "energy_above_hull_meV_per_atom": 84, "magnetic_order": "none"}, "notes_on_the_results": {"notes": ["The free electrons' plasma energy is 2.72 eV (2.9 along a, 2.7 along b and 2.5 along c). The plasmon is given for light polarised along a, where the crystal conducts best. That polarisation's ε₁ first rises through zero at 5.22 eV, but with an ε₂ of 5.6 that is too damped to count as a plasmon. That polarisation has no plasmon up to 24 eV.", "For light polarised along a, the ε₂ of the transitions between bands is already over 1 at 0.3 eV, the lowest energy that is looked at, so no onset is given.", "At 633 nm, depending on the polarisation, it reflects 61% along a, 67% along b and 58% along c, a contrast of 8 points by the unrounded values.", "The absorption of a small sphere of it in water has no strong, clear peak between 0.5 and 5 eV, but rises to 79 μm² per μm³ by 5 eV. The sphere's plasmon needs ε₁ near −3.5 and a small ε₂.", "From 7.24 eV to 8 eV, the highest that is looked at, ε₁ is negative for one polarisation and positive for another, and that is the widest of several such stretches. But to count as hyperbolic it has to be larger in size than ε₂ in both, and no such range is 0.05 eV wide. Within that stretch it comes nearest at 7.40 eV, where ε is −0.10 + 3.7i along a, −0.20 + 3.4i along b and 0.19 + 3.4i along c.", "The remaining notes are on the crystal's structure and ground state.", "Another structure of this formula, one from our own calculations in space group I4/m, lies 81 meV per atom below the crystal."]}, "run_times": {"this_property": ["r²SCAN single point with independent-particle optics (10 atoms, 320 k-points, 160-point k-mesh for the optics, 179 bands, k·p interpolation between the k-points): 2.8 min on 4 vCPUs (Intel Xeon)."]}}